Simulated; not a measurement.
{"material": "amorphous Y₀.₇B₀.₃O₁.₅ on 4H-SiC", "family": "amorphous insulators on GaN and silicon carbide", "design": {"channel": "4H-SiC", "host": "Y", "guest": "B", "share": 0.3, "nitrogen": 0}, "what": "one cell of amorphous Y₀.₇B₀.₃O₁.₅", "formula": "Y28B12O60", "method": "Quenched from the melt with the learned potential PET-MAD, which also gave the vibrations, and relaxed with its cell in r²SCAN (our DFT code). The gap with vibrations is from one snapshot, so its difference from the gap at rest is noisy. A gap is at Γ. It passes over one filled level for every 20 anions, and up to as many empty ones that are spread over fewer than ten atoms. The optical permittivity is from r²SCAN in VASP.", "check_against_measurements": {"summary": "Barriers for holes were compared with 18 photoemission values from three groups, mostly of simple oxides on GaN. A change of insulator within one group's values was 0.63 eV off, against 1.03 eV for predicting no change, but among the metal oxides alone it was hardly better than predicting no change. Barriers for electrons failed the same check (1.6 eV off, no better than no change), and oxynitrides, the interface's own dipole and the other properties are unchecked.", "properties": {"barrier for holes": {"bar": "missed, with an error in a change of 0.63 eV, where 0.5 was allowed and predicting no change gives 1.03", "least_change_taken_as_resolved": "0.65 eV"}}, "failed": {"barrier for electrons": "an error in a change of 1.63 eV, against a bar of 0.50 and 1.60 for predicting no change"}}, "known_limit": "Against 12 measured cases on GaN and SiC, ten of this method's conduction edges were within about 0.8 eV, as often high as low. MgO's was about 3 eV too low, and that of an oxide of Al and Ti 1.5 eV too high. So a change in the barrier for electrons between insulators was no better than predicting none.", "caveats": ["By our own rule, a cell is partly crystallised if its cations' strongest Bragg peak is over half a perfect crystal's. Glassy ones have 0.15 to 0.4 of it, and some lie between.", "The hybrid's gaps of these glasses can miss those of real films by about 2 eV either way. Silica's is 9.9 eV against a measured 8.9 (Afanas'ev and Stesmans, 2000), and MgO's barriers on GaN are 2.3 eV for holes and 0.1 for electrons, against a measured 1.2 and 2.8 (Supardan and colleagues, 2019)."], "quench_ps": 13.8, "partly_crystallised": false, "density_g_cm3": 4.357, "optical_permittivity_zz": 3.305, "gap_ev": {"r2scan": 4.602, "hse06": 5.65, "dielectric_dependent_pbe0": 6.881, "dielectric_dependent_pbe0_with_vibrations": 6.609}, "cations": {"B": {"anions_around": 3.25, "median_bond_angstrom": 1.379}, "Y": {"anions_around": 6.643, "median_bond_angstrom": 2.313}}, "largest_force_left_ev_angstrom": 0.073, "structure_from_learned_potential": {"lattice_angstrom": [[11.18, 0.0, 0.0], [0.0, 11.18, 0.0], [0.0, 0.0, 11.18]], "sites_fractional": [["O", 0.0718, 0.6037, 0.8816], ["B", 0.985, 0.6796, 0.9304], ["Y", 0.1554, 0.5543, 0.7006], ["O", 0.7855, 0.3982, 0.797], ["B", 0.9424, 0.1326, 0.0884], ["O", 0.1352, 0.756, 0.6499], ["Y", 0.5902, 0.4242, 0.4861], ["B", 0.1993, 0.6916, 0.3301], ["O", 0.458, 0.4078, 0.8], ["Y", 0.3156, 0.0527, 0.9354], ["Y", 0.6864, 0.6853, 0.9939], ["O", 0.714, 0.567, 0.5529], ["O", 0.2715, 0.6738, 0.0385], ["O", 0.2469, 0.4005, 0.8072], ["O", 0.788, 0.0804, 0.5957], ["Y", 0.5867, 0.0888, 0.0699], ["O", 0.464, 0.262, 0.4564], ["O", 0.7981, 0.8172, 0.3312], ["Y", 0.1569, 0.9044, 0.4809], ["O", 0.954, 0.4429, 0.0496], ["O", 0.6075, 0.7338, 0.3395], ["Y", 0.7991, 0.5799, 0.7301], ["O", 0.6712, 0.2886, 0.5955], ["O", 0.9525, 0.197, 0.9702], ["O", 0.5162, 0.0742, 0.8851], ["O", 0.8194, 0.1824, 0.1397], ["O", 0.2074, 0.5723, 0.3008], ["O", 0.6399, 0.9349, 0.4121], ["O", 0.1443, 0.9621, 0.8714], ["Y", 0.8569, 0.2745, 0.6591], ["Y", 0.0667, 0.9315, 0.1771], ["Y", 0.3064, 0.4287, 0.3937], ["O", 0.4291, 0.521, 0.5283], ["O", 0.9261, 0.0072, 0.0582], ["O", 0.8214, 0.1512, 0.3586], ["O", 0.9683, 0.6302, 0.6499], ["Y", 0.7965, 0.3206, 0.9718], ["O", 0.4068, 0.1199, 0.1048], ["Y", 0.9645, 0.0178, 0.8624], ["Y", 0.4813, 0.613, 0.6943], ["O", 0.0104, 0.9744, 0.63], ["O", 0.4112, 0.8952, 0.2494], ["O", 0.2018, 0.4295, 0.0577], ["Y", 0.0405, 0.1823, 0.367], ["B", 0.6783, 0.8328, 0.3532], ["O", 0.7571, 0.9353, 0.7531], ["Y", 0.5773, 0.4137, 0.1588], ["Y", 0.4487, 0.8253, 0.4455], ["B", 0.0241, 0.7266, 0.6015], ["O", 0.6355, 0.6623, 0.8114], ["Y", 0.2081, 0.7793, 0.8759], ["Y", 0.5507, 0.9078, 0.7765], ["O", 0.6073, 0.8606, 0.0269], ["Y", 0.783, 0.618, 0.3703], ["O", 0.533, 0.0776, 0.639], ["O", 0.1399, 0.1197, 0.5511], ["Y", 0.3521, 0.5161, 0.965], ["Y", 0.0928, 0.3362, 0.9191], ["O", 0.6117, 0.2794, 0.0012], ["O", 0.2623, 0.9249, 0.1], ["O", 0.1198, 0.7575, 0.2629], ["O", 0.9799, 0.7763, 0.4998], ["Y", 0.6275, 0.134, 0.4694], ["B", 0.7636, 0.0493, 0.7138], ["O", 0.2089, 0.2709, 0.3425], ["O", 0.0103, 0.9858, 0.3672], ["B", 0.7644, 0.1737, 0.2529], ["O", 0.867, 0.6733, 0.9022], ["Y", 0.3442, 0.1471, 0.5579], ["B", 0.8707, 0.5062, 0.1146], ["Y", 0.5688, 0.2273, 0.7752], ["B", 0.0586, 0.0865, 0.6385], ["B", 0.352, 0.3457, 0.7786], ["Y", 0.1076, 0.5926, 0.1269], ["O", 0.9768, 0.3233, 0.4998], ["O", 0.2673, 0.7423, 0.4177], ["O", 0.2096, 0.2039, 0.9744], ["O", 0.7643, 0.1443, 0.7963], ["B", 0.3054, 0.9494, 0.2172], ["O", 0.7528, 0.4965, 0.0754], ["O", 0.5172, 0.5937, 0.0558], ["Y", 0.4283, 0.7905, 0.0791], ["O", 0.0189, 0.1602, 0.7285], ["O", 0.0396, 0.1509, 0.1703], ["O", 0.2263, 0.0042, 0.291], ["O", 0.6416, 0.1873, 0.2528], ["B", 0.0548, 0.383, 0.5736], ["O", 0.3377, 0.9644, 0.5168], ["O", 0.019, 0.3996, 0.6929], ["O", 0.6715, 0.4682, 0.3181], ["O", 0.398, 0.3938, 0.2136], ["Y", 0.8662, 0.937, 0.4772], ["O", 0.9044, 0.578, 0.2067], ["O", 0.3599, 0.2301, 0.7398], ["Y", 0.269, 0.2503, 0.1568], ["O", 0.1606, 0.4347, 0.5395], ["O", 0.3175, 0.6276, 0.794], ["O", 0.0307, 0.7599, 0.0127], ["O", 0.3877, 0.8609, 0.8914], ["O", 0.4972, 0.7894, 0.6299]]}, "structure_after_r2scan": {"lattice_angstrom": [[11.452, -0.451, 0.045], [-0.451, 11.417, -0.258], [0.045, -0.258, 10.454]], "sites_fractional": [["O", 0.0508, 0.6324, 0.8582], ["B", 0.9785, 0.7001, 0.9333], ["Y", 0.1519, 0.5613, 0.6885], ["O", 0.7992, 0.4013, 0.8125], ["B", 0.9698, 0.13, 0.0845], ["O", 0.0998, 0.7242, 0.5907], ["Y", 0.5729, 0.3959, 0.4955], ["B", 0.2011, 0.7011, 0.3334], ["O", 0.4708, 0.4226, 0.8083], ["Y", 0.3057, 0.0343, 0.9322], ["Y", 0.6877, 0.7201, 0.0225], ["O", 0.6725, 0.5605, 0.5868], ["O", 0.2664, 0.6641, 0.0607], ["O", 0.2673, 0.3976, 0.7634], ["O", 0.8043, 0.0788, 0.6062], ["Y", 0.552, 0.075, 0.1073], ["O", 0.5016, 0.2173, 0.4175], ["O", 0.7576, 0.7791, 0.3165], ["Y", 0.1564, 0.8993, 0.477], ["O", 0.9262, 0.4553, 0.0599], ["O", 0.5483, 0.7627, 0.2956], ["Y", 0.7902, 0.578, 0.7525], ["O", 0.6815, 0.2831, 0.5946], ["O", 0.9723, 0.1899, 0.9643], ["O", 0.4987, 0.0792, 0.9046], ["O", 0.8774, 0.1953, 0.1653], ["O", 0.1902, 0.5827, 0.3019], ["O", 0.6473, 0.9226, 0.4177], ["O", 0.1299, 0.9396, 0.8862], ["Y", 0.858, 0.2712, 0.6644], ["Y", 0.0773, 0.9215, 0.1655], ["Y", 0.2983, 0.4579, 0.3779], ["O", 0.4215, 0.4999, 0.5278], ["O", 0.9325, 0.0061, 0.0637], ["O", 0.8426, 0.1165, 0.3711], ["O", 0.9336, 0.5818, 0.5998], ["Y", 0.8097, 0.2995, 0.9849], ["O", 0.3617, 0.1096, 0.1343], ["Y", 0.9492, 0.0003, 0.8516], ["Y", 0.4943, 0.618, 0.6924], ["O", 0.0143, 0.9638, 0.6266], ["O", 0.4329, 0.9578, 0.2507], ["O", 0.1748, 0.4204, 0.032], ["Y", 0.0498, 0.1671, 0.3598], ["B", 0.65, 0.8208, 0.3365], ["O", 0.7601, 0.9522, 0.7834], ["Y", 0.5756, 0.4482, 0.1432], ["Y", 0.449, 0.8599, 0.4631], ["B", 0.9837, 0.691, 0.5688], ["O", 0.6381, 0.685, 0.8281], ["Y", 0.2141, 0.7707, 0.906], ["Y", 0.5618, 0.9007, 0.812], ["O", 0.5962, 0.8842, 0.0407], ["Y", 0.7877, 0.6082, 0.4085], ["O", 0.6078, 0.0555, 0.6787], ["O", 0.1371, 0.117, 0.5413], ["Y", 0.3455, 0.5153, 0.967], ["Y", 0.1183, 0.298, 0.8614], ["O", 0.6195, 0.287, 0.0216], ["O", 0.2655, 0.9168, 0.11], ["O", 0.1182, 0.7699, 0.2941], ["O", 0.9085, 0.7587, 0.5105], ["Y", 0.6516, 0.1209, 0.4695], ["B", 0.733, 0.0567, 0.7213], ["O", 0.2291, 0.2743, 0.3483], ["O", 0.0107, 0.9702, 0.3578], ["B", 0.8018, 0.1484, 0.257], ["O", 0.8665, 0.7171, 0.9038], ["Y", 0.3294, 0.1563, 0.4813], ["B", 0.8562, 0.5251, 0.1328], ["Y", 0.5726, 0.2303, 0.7996], ["B", 0.0588, 0.0789, 0.6325], ["B", 0.3769, 0.36, 0.7421], ["Y", 0.0884, 0.5758, 0.1264], ["O", 0.9785, 0.3068, 0.489], ["O", 0.2927, 0.7508, 0.4052], ["O", 0.2576, 0.21, 0.9291], ["O", 0.7569, 0.1639, 0.8161], ["B", 0.3229, 0.0026, 0.2113], ["O", 0.7472, 0.5458, 0.0881], ["O", 0.5132, 0.6139, 0.0558], ["Y", 0.4262, 0.79, 0.119], ["O", 0.0223, 0.1518, 0.7292], ["O", 0.0823, 0.142, 0.1515], ["O", 0.239, 0.0246, 0.3106], ["O", 0.6843, 0.1418, 0.2434], ["B", 0.0557, 0.3787, 0.5597], ["O", 0.3312, 0.9795, 0.5468], ["O", 0.036, 0.3884, 0.6929], ["O", 0.6569, 0.467, 0.3284], ["O", 0.3854, 0.4167, 0.1774], ["Y", 0.8559, 0.931, 0.4699], ["O", 0.9052, 0.5755, 0.2428], ["O", 0.404, 0.2625, 0.6692], ["Y", 0.2559, 0.2639, 0.1349], ["O", 0.1472, 0.4472, 0.5138], ["O", 0.3089, 0.6307, 0.7929], ["O", 0.0322, 0.7483, 0.0436], ["O", 0.3884, 0.8555, 0.9073], ["O", 0.501, 0.7934, 0.6385]]}, "run_times": ["r²SCAN and HSE06 on the channel's crystal in our DFT code (8 atoms): 8 s on 16 vCPUs (Intel Xeon).", "melt, quench and vibrations of the glass with PET-MAD, 6 runs (100 atoms): 1,463 to 1,581 s each on 4 vCPUs (AMD EPYC).", "r²SCAN relaxation of the glass in our DFT code, 6 runs (100 atoms): 143 to 268 s each on 16 vCPUs (AMD EPYC).", "levels of the glass in our DFT code, once with HSE06 and twice with dielectric-dependent PBE0, 6 runs (100 atoms): 179 to 656 s each on 16 vCPUs (AMD EPYC, Intel Xeon).", "melt and quench of the insulator on the channel with PET-MAD, 10 runs (280 atoms): 1,084 to 1,749 s each on 16 vCPUs (AMD EPYC, Intel Xeon).", "r²SCAN relaxation of the stack in our DFT code, 10 runs (376 atoms): 214 to 684 s each on 16 vCPUs (AMD EPYC, Intel Xeon)."]}